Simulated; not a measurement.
{"formula": "C15H11ClO2", "space_group": "P2_1", "property": "orbital make-up of the electronic states", "method": {"name": "r²SCAN+rVV10, with Löwdin's projections of the states", "program": "our DFT code", "known_error": "In our tests on 61 crystals, our DFT code and VASP agreed within 0.05 eV on a centre and 1 point on a share nine times in ten, but another choice of orbitals often changes a share by 10 to 60% of itself, and typically moves a centre by 0.1 eV, or by 0.3 for an early metal's d and 0.7 for a metal's p."}, "notes": ["Our DFT code projects the states on free atoms' orbitals, made orthogonal by Löwdin's method, and our own script averages over energy, so counts and shares are approximate.", "A shell's centre is the mean energy of the middle 80% of its filled states, over all its element's atoms, and its marks are the means around their 10% and 90% points. Its count includes its share of the bonds, so a formally empty shell has one too.", "What a shell has below the lowest energy that is counted, as in the 2s bands of N, O and F, is left out, so its count can be short.", "Energies are from the valence-band top, and states are counted down to −12 eV. A shell may have gaps between its marks, so its centre is a mean and needn't be a level. Weight in a distant band can pull a mark far out, and the centre too.", "The shares of the highest filled and the lowest empty state are means over any states that are degenerate with them. Those within 0.3 eV can differ, since a flatter band nearby can outweigh that state.", "The rest of the states lies in shells that aren't named, such as most elements' outer s, or in no orbital, as between the atoms.", "The remaining notes are on the crystal's structure and ground state.", "In a crystal of molecules, the gap in r²SCAN+rVV10 was typically 35 to 45% narrower than by G₀W₀ in our tests."], "structure": {"cell": {"a": 5.333, "b": 7.712, "c": 13.953, "beta": 90.93}, "sites": [["C", "2a", 0.022, 0, 0.4296], ["C", "2a", 0.0087, 0.6942, 0.8183], ["C", "2a", 0.0418, 0.0504, 0.252], ["C", "2a", 0.0453, 0.3797, 0.7948], ["C", "2a", 0.0887, 0.4695, 0.1072], ["C", "2a", 0.0823, 0.5776, 0.6521], ["C", "2a", 0.089, 0.5161, 0.4816], ["C", "2a", 0.1243, 0.9557, 0.9513], ["C", "2a", 0.1433, 0.34, 0.1736], ["C", "2a", 0.2172, 0.6824, 0.8793], ["C", "2a", 0.2786, 0.8112, 0.945], ["C", "2a", 0.3019, 0.6735, 0.6429], ["C", "2a", 0.3104, 0.61, 0.475], ["C", "2a", 0.3078, 0.3893, 0.8338], ["C", "2a", 0.4179, 0.6896, 0.5548], ["H", "2a", 0.0037, 0.4577, 0.4184], ["H", "2a", 0.0773, 0.8516, 0.1449], ["H", "2a", 0.0329, 0.27, 0.7458], ["H", "2a", 0.1716, 0.0572, 1.0023], ["H", "2a", 0.1952, 0.9277, 0.4238], ["H", "2a", 0.2131, 0.5799, 0.1019], ["H", "2a", 0.244, 0.0395, 0.2649], ["H", "2a", 0.3077, 0.3524, 0.2198], ["H", "2a", 0.3817, 0.7402, 0.7046], ["H", "2a", 0.4436, 0.7967, 0.9905], ["H", "2a", 0.4117, 0.2643, 0.4523], ["O", "2a", 0.3809, 0.5419, 0.8754], ["O", "2a", 0.4587, 0.2729, 0.8334], ["Cl", "2a", 0.4495, 0.6355, 0.364]], "relaxed_in": "r²SCAN+rVV10", "starting_structure": "a measured one from the Crystallography Open Database"}, "values": {"filled_shells": {"C 2p": {"electrons_per_atom": 2.8, "centre_eV": -4.56, "lower_mark_eV": -9.2, "upper_mark_eV": -0.6}, "H 1s": {"electrons_per_atom": 0.7, "centre_eV": -5.34, "lower_mark_eV": -9.6, "upper_mark_eV": -2.7}, "O 2p": {"electrons_per_atom": 4.4, "centre_eV": -4.08, "lower_mark_eV": -8.6, "upper_mark_eV": -0.9}, "Cl 3p": {"electrons_per_atom": 5.1, "centre_eV": -2.87, "lower_mark_eV": -6.2, "upper_mark_eV": -1.2}}, "shares_within_0.3_eV_of_the_valence_band_top_percent": {"C 2p": 80, "O 2p": 11, "Cl 3p": 8, "H 1s": 1, "the rest": 1}, "shares_within_0.3_eV_of_the_conduction_band_bottom_percent": {"C 2p": 82, "O 2p": 7, "H 1s": 2, "Cl 3p": 1, "the rest": 7}, "shares_of_the_highest_filled_state_percent": {"C 2p": 82, "O 2p": 16, "Cl 3p": 1, "the rest": 1}, "shares_of_the_lowest_empty_state_percent": {"C 2p": 88, "O 2p": 2, "H 1s": 2, "Cl 3p": 1, "the rest": 7}}, "ground_state": {"method": "r²SCAN+rVV10", "program": "our DFT code", "energy_above_hull_meV_per_atom": 203, "magnetic_order": "none"}, "run_times": {"this_property": ["Our DFT code, r²SCAN+rVV10 single point with density of states (58 atoms, 60 k-points, 352-point k-mesh for the density of states): 5.2 min on 16 vCPUs (Intel Xeon)."]}}